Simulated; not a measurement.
{"formula": "ScMo3", "space_group": "Immm", "property": "plasma frequency and Fermi velocity", "method": {"name": "r²SCAN", "program": "The DFT code and BoltzTraP2 26.3.1", "known_error": "In our tests on 28 metals, its plasma frequencies missed the measured ones by 13% in the median and were mostly too high, most of all in the magnets Fe and FeSn, at 1.7 and 2.6 times the measured."}, "notes": ["BoltzTraP2 interpolated the bands from 1178 irreducible k-points. The sums over the Fermi surface are at 300 K, without spin–orbit coupling. The plasma frequency is Drude's, unscreened. All electrons are taken to have one mean free path λ, which isn't calculated. Correlations that make electrons heavier are left out."], "values": {"plasma_frequency_eV": 5.33, "rms_fermi_velocity_1e5_m_per_s": 4.29, "resistivity_times_mean_free_path_1e-16_ohm_m2": 8.46, "lowest_plasma_frequency_eV": 4.61, "highest_plasma_frequency_eV": 6.08, "resistivity_times_mean_free_path_along_best_axis_1e-16_ohm_m2": 6.94, "resistivity_times_mean_free_path_along_worst_axis_1e-16_ohm_m2": 10.6}, "structure": {"cell": {"a": 3.181, "b": 4.607, "c": 9.078}, "sites": [["Sc", "2a", 0, 0, 0], ["Mo", "2c", 0.5, 0.5, 0], ["Mo", "4j", 0.5, 0, 0.2644]], "relaxed_in": "r²SCAN", "starting_structure": "a calculated one from the Alexandria database"}, "ground_state": {"method": "r²SCAN", "program": "dft", "energy_above_hull_meV_per_atom": 95, "magnetic_order": "none"}, "notes_on_the_results": {"notes": ["The plasma frequency is 6.08 eV along a, 5.19 along b and 4.61 along c, with a root mean square of 5.33. On their own k-mesh, these sums have 0.98 states per eV and atom at the Fermi level.", "The resistivity times λ is 6.94 × 10⁻¹⁶ Ω m² along a, 8.60 along b and 10.6 along c, with a harmonic mean of 8.46."]}, "run_times": {"this_property": ["r²SCAN single point with band energies, 4 runs (4 atoms, 648 k-points): from 12 s (bands at 320 k-points) to 16 s (bands at 188 k-points) on 4 vCPUs (Intel Xeon), summing to 56 s.", "r²SCAN single point with band energies (4 atoms, 648 k-points, bands at 1,178 k-points): 16 s on 16 vCPUs (Intel Xeon).", "BoltzTraP2, band interpolation and Boltzmann transport, 3 runs (4 atoms, 5 bands): from 7 s (188 irreducible k-points) to 11 s (1,178 irreducible k-points) on 4 vCPUs (AMD EPYC), summing to 26 s.", "Together these used 9.7 vCPU-minutes."]}}